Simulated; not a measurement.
{"formula": "Nb3AlC", "space_group": "Cmcm", "property": "surface energy and work function", "of": {"face": "(0 0 1)", "terminations": ["Nb, with C at 0.40 Å beneath it as cut", "NbAl, with Nb at 1.73 Å beneath it as cut"]}, "method": {"name": "r²SCAN on a slab", "program": "dft", "known_error": "In our r²SCAN tests, work functions were 0.2 eV too low on average and up to 0.7 (37 faces of 16 crystals), and five elements' mean surface energies within 21% of measurement; compounds' are untested."}, "notes": ["The surface stress is rough: in our test on one face of a metal, it went from 0.8 to 1.9 N/m with the mesh and the thickness.", "The cut breaks 28.3 Nb–Nb (3.06 to 3.47 Å), 17.0 Nb–Al (2.73 to 2.82 Å) and 5.7 Nb–C (2.19 Å) bonds per nm², for the two new faces together.", "The slab's two sides differ, so its energy and stress are their means, and any pair of numbers is in the order of the terminations.", "The slab is bare and stoichiometric. A learned potential (PET-OMat) chose its cut and starting positions, from which r²SCAN relaxed it, with its middle held. A reconstruction may have been missed, and no other thickness was tried."], "structure": {"cell": {"a": 3.247, "b": 10.867, "c": 8.532}, "sites": [["Nb", "4c", 0, 0.0462, 0.25], ["Nb", "8f", 0, 0.3687, 0.0468], ["Al", "4c", 0, 0.7453, 0.25], ["C", "4a", 0, 0, 0]], "relaxed_in": "r²SCAN", "starting_structure": "a calculated one from the Alexandria database", "slab": {"atoms": 20, "thickness_A": 17.1, "surface_cell": {"a": 3.25, "b": 5.67, "gamma": 73.4}}}, "values": {"mean_surface_energy_J_per_m2": 2.5, "work_function_eV": [3.9, 4.19], "mean_tensile_surface_stress_averaged_over_directions_N_per_m": 3.6, "outer_atoms_move_out_from_slab_middle_A": [{"Nb": -0.13}, {"Nb": -0.18, "Al": 0.19}]}, "ground_state": {"method": "r²SCAN", "program": "dft", "energy_above_hull_meV_per_atom": 5, "magnetic_order": "none"}, "run_times": {"this_property": ["The learned potential PET-OMat, first guess at the structure, which DFT may not use (10 atoms): 8 s on 4 vCPUs (AMD EPYC).", "The learned potential PET-OMat, screening and relaxations of candidate slabs, 3 runs (at most 112 atoms): from 60 s (1 face) to 5.6 min (14 faces) on 16 vCPUs, summing to 7.7 min.", "r²SCAN relaxation in a fixed cell (50 atoms, 25 k-points, cell with vacuum, 6 steps): 68 s on 16 vCPUs (AMD EPYC).", "r²SCAN relaxation in a fixed cell (20 atoms, 84 k-points, cell with vacuum, 6 steps): 1.8 min on 4 vCPUs (Intel Xeon 6975P-C).", "r²SCAN single point, 3 runs: from 14 s (10 atoms, 1,360 k-points) to 57 s (20 atoms, 170 k-points, cell with vacuum) on 16 vCPUs (AMD EPYC), summing to 1.9 min.", "r²SCAN single point, 2 runs (10 atoms): 31 s (1,428 k-points) and 48 s (1,512 k-points) on 4 vCPUs.", "r²SCAN relaxation in a fixed cell (30 atoms, 60 k-points, cell with vacuum, 4 steps): 20 s on 16 vCPUs (Intel Xeon).", "r²SCAN single point (30 atoms, 119 k-points, cell with vacuum): 31 s on 16 vCPUs (Intel Xeon).", "Together these used 3.3 vCPU-hours.", "These runs were for 3 cuts of its faces together."]}}